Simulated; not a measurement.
{"formula": "YAlSe3", "space_group": "Pm", "property": "Pockels effect", "method": {"name": "r²SCAN perturbation theory for χ⁽²⁾, the Raman tensors and the Born charges, and r²SCAN+rVV10 finite displacements for the vibrations at Γ, in a clamped cell at 0 K and at low optical frequency", "program": "The DFT code, with our own scripts for combining those by Veithen, Gonze and Ghosez's formula", "known_error": "In our tests on ten bulk crystals with gaps over 1.5 eV in r²SCAN, a main entry was typically 16% from the measured one and 0.6 to 1.3 times it, but three or four times off against films of AlN and GaN, and other entries were rougher."}, "notes": ["r is in Voigt's notation, with x along a, y along b and z normal to both. Symmetry gives the entries that aren't listed, and all change sign in the inverted crystal.", "Each largest value is over all polarisations of the light and directions of the field. The field's sense, which isn't given, is the one that makes r positive, and its parts' signs follow that.", "A field E changes the refractive index n by −n³rE/2.", "The electrons' and the ions' parts are given for the six largest entries only.", "The remaining notes are on the crystal's structure and ground state.", "The gap in r²SCAN+rVV10 is typically 20 to 30% too narrow, by our tests."], "values": {"largest_r_pm_per_V": 3.69, "largest_n3r_pm_per_V": 43.5, "largest_n3r_over_the_permittivity_along_the_field_pm_per_V": 3.42, "of_the_largest_r": {"light_polarised": "at θ = 79° from z and φ = 180° from x", "field": "at θ = 66° from z and φ = 180° from x", "electrons_part_pm_per_V": 0.41, "ions_part_pm_per_V": 3.28, "clamped_permittivity_along_the_field": 12.7, "vibrations_that_give_most": [{"frequency_cm-1": 33, "part_pm_per_V": 2.28, "kinetic_energy": "73% on Se and 22% on Y"}]}, "of_the_largest_n3r": {"light_polarised": "at θ = 10° from z and φ = 0° from x", "field": "at θ = 68° from z and φ = 180° from x", "refractive_index": 2.358, "r_pm_per_V": 3.32, "electrons_part_pm_per_V": 0.71, "ions_part_pm_per_V": 2.61, "vibrations_that_give_most": [{"frequency_cm-1": 33, "part_pm_per_V": 2.56, "kinetic_energy": "73% on Se and 22% on Y"}, {"frequency_cm-1": 68, "part_pm_per_V": 0.56, "kinetic_energy": "76% on Se and 17% on Y"}]}, "r_pm_per_V": {"r11": -3.12, "r31": 2.82, "r21": -2.44, "r13": 1.48, "r51": 1.25, "r33": -1.24, "r42": -0.84, "r23": 0.83, "r53": -0.3, "r62": 0.26}, "electrons_parts_pm_per_V": {"r11": -0.15, "r31": 0.32, "r21": -0.02, "r13": 0.52, "r51": 0.46, "r33": -0.9}, "ions_parts_pm_per_V": {"r11": -2.98, "r31": 2.5, "r21": -2.42, "r13": 0.96, "r51": 0.78, "r33": -0.34}, "refractive_indices_for_light_polarised": {"at θ = 83° from z and φ = 180° from x": 2.207, "at θ = 7° from z and φ = 0° from x": 2.358, "along b": 2.468}}, "structure": {"cell": {"a": 7.256, "b": 3.887, "c": 10.224, "beta": 105.87}, "sites": [["Y", "1a", 0, 0, 0], ["Y", "1a", 0.0009, 0, 0.3758], ["Al", "1b", 0.2121, 0.5, 0.6527], ["Al", "1b", 0.5685, 0.5, 0.0159], ["Se", "1a", 0.3619, 0, 0.5849], ["Se", "1a", 0.6326, 0, 0.1611], ["Se", "1b", 0.127, 0.5, 0.2147], ["Se", "1b", 0.2325, 0.5, 0.8936], ["Se", "1b", 0.7407, 0.5, 0.8547], ["Se", "1b", 0.8812, 0.5, 0.5307]], "relaxed_in": "r²SCAN+rVV10", "starting_structure": "a calculated one from the Alexandria database"}, "ground_state": {"method": "r²SCAN+rVV10", "program": "dft", "energy_above_hull_meV_per_atom": 25, "magnetic_order": "none"}, "notes_on_the_results": {"notes": ["The electrons' response keeps r²SCAN's own gap, which is about 2.0 eV on its k-mesh, though a mesh can miss the band edges. The cell is clamped, as above its acoustic resonances, so the part that a piezoelectric strain adds is left out.", "An assumed error of 0.06 eV/Å² in the force constants could change the largest r by about 0.50 pm/V.", "An assumed error of 0.06 eV/Å² in the force constants could change the r in the largest n³r by about 0.58 pm/V.", "The ratio of n³r to the clamped permittivity along the field is largest for about the same light and field as n³r. That permittivity is 12.7."]}, "run_times": {"this_property": ["r²SCAN DFPT Raman tensors and χ⁽²⁾ with their ground state (10 atoms, 72 k-points, 180-point k-mesh for the density and further k-points of its own for the field's response): 6.5 min on 16 vCPUs (AMD EPYC).", "r²SCAN+rVV10 finite-difference Γ-point phonons with their ground state (10 atoms, 60 k-points): 9 s on one H100 GPU.", "r²SCAN DFPT permittivity and Born charges with their ground state (10 atoms, 60 k-points, further k-points of its own for the field's response): 5 s on one H100 GPU.", "Together these used 1.7 vCPU-hours and 14 s of an H100."]}}